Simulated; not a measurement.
{"formula": "C16H14F3N5O", "space_group": "P2_1", "property": "relaxed structure and formation energy", "method": {"name": "r²SCAN+rVV10", "program": "dft", "known_error": "On molecular and organic crystals with hydrogen in our tests, none with a Hubbard U, it put 14 formation energies 0.1 eV per atom below their measured enthalpies, and made volumes 5% too small, on average. Its competing phases and elements may have used any of our builds. Put on one zero, their energies agreed within 0.13 meV per atom in nine of ten, but about one magnetic run in fifty ended in another state."}, "notes": ["The hull is built from a list of measured and predicted phases of these elements, in the same method. Most of those were relaxed by a learned potential and then loosely by DFT, which in a few left the potential's cell as it was.", "The formation energy leaves out zero-point energy, which matters with so much hydrogen.", "The cohesive energy is relative to free atoms, and not to free molecules.", "An organic compound can lie far above the hull and still keep, since its bonds change only over high barriers.", "The groups are judged by their atoms' distances, and leave out bonds to metals.", "A label such as C1 counts that element's sites, in the structure's order.", "The formation energy is relative to graphite, H₂ molecules, O₂ molecules, N₂ molecules and F₂ molecules.", "Our list of phases has no other structure of this formula, so none was compared.", "In a crystal of molecules, the gap in r²SCAN+rVV10 was typically 35 to 45% narrower than by G₀W₀ in our tests."], "values": {"formation_energy_eV_per_atom": -0.207, "energy_above_hull_meV_per_atom": 327, "cohesive_energy_eV_per_atom": 4.96, "band_gap_eV": 3.54, "gap_is_direct": false, "least_direct_gap_eV": 3.57, "density_g_per_cm3": 1.56, "volume_Å3_per_atom": 9.51, "magnetic_order": "none", "covalent_groups_of_non_metals_per_formula_unit": {"C16H14F3N5O": 1}, "dimensions_of_bonding": 0, "is_polar": true, "nearest_neighbours_Å": {"H–O": 0.99, "C–H": 1.08, "C–N": 1.32, "C–F": 1.34, "C–C": 1.38, "C–O": 1.41}, "neighbours": {"C1, C7 and C12": "1 H at 1.08 to 1.09 Å and 2 N at 1.32 to 1.36 Å (N–C–N 110 to 126°)", "C2, C6 and C9": "1 H at 1.08 Å and 2 C at 1.38 to 1.39 Å (C–C–C 117 to 122°)", "C3, C5 and C14": "1 F at 1.34 to 1.35 Å and 2 C at 1.38 to 1.39 Å", "C4": "2 H at 1.09 Å (110° apart), 1 N at 1.44 Å and 1 C at 1.55 Å (N–C–C 112°)", "C8": "3 C (2 at 1.39 and 1 at 1.52 Å)", "C10": "1 O at 1.41 Å and 3 C (1 at 1.52, 1 at 1.55 and 1 at 1.56 Å)", "C11": "1 H at 1.09 Å, 1 N at 1.33 Å and 1 C at 1.38 Å (N–C–C 121°)", "C13": "3 H at 1.09 Å and 1 C at 1.54 Å", "C15": "1 H at 1.09 Å and 3 C (1 at 1.51, 1 at 1.54 and 1 at 1.56 Å)", "C16": "1 N at 1.34 Å and 2 C at 1.39 and 1.51 Å", "H1, H2, H3, H4, H5, H6, H7, H8, H9, H10, H11, H12 and H13": "1 C at 1.08 to 1.09 Å", "H14": "1 O at 0.99 Å, facing 1 N at 1.76 Å (O–H···N 149°)", "O": "1 H at 0.99 Å and 1 C at 1.41 Å", "N1": "2 C at 1.34 and 1.44 Å and 1 N at 1.35 Å", "N2": "1 C at 1.32 Å and 1 N at 1.35 Å (C–N–N 103°)", "N3, N4 and N5": "2 C at 1.33 to 1.36 Å (103 to 119° apart)", "F1, F2 and F3": "1 C at 1.34 to 1.35 Å"}, "lowest_mixture_of_other_formulas": [{"formula": "NH4F", "space_group": "P-43m", "share_of_atoms": 0.462, "formation_energy_eV_per_atom": -0.962, "structure_is_from": "our own calculations"}, {"formula": "C", "share_of_atoms": 0.401}, {"formula": "NH4HCO3", "space_group": "Pccn", "share_of_atoms": 0.064, "formation_energy_eV_per_atom": -0.965, "structure_is_from": "the Materials Project"}, {"formula": "N2", "space_group": "P4_2/mnm", "share_of_atoms": 0.038, "formation_energy_eV_per_atom": -0.047, "structure_is_from": "the Materials Project"}, {"formula": "NH4CH2O2N", "space_group": "Ibam", "share_of_atoms": 0.035, "formation_energy_eV_per_atom": -0.731, "structure_is_from": "the Materials Project"}], "energy_above_that_mixture_meV_per_atom": 327}, "structure": {"cell": {"a": 7.117, "b": 8.245, "c": 12.887, "beta": 101.24}, "sites": [["C", "2a", 0.0373, 0, 0.4941], ["C", "2a", 0.0896, 0.2028, 0.9127], ["C", "2a", 0.1036, 0.0544, 0.8647], ["C", "2a", 0.1375, 0.5866, 0.6861], ["C", "2a", 0.1612, 0.3358, 0.8677], ["C", "2a", 0.1817, 0.037, 0.7756], ["C", "2a", 0.2346, 0.8441, 0.4435], ["C", "2a", 0.246, 0.3268, 0.7794], ["C", "2a", 0.2536, 0.174, 0.7345], ["C", "2a", 0.3123, 0.4753, 0.7267], ["C", "2a", 0.332, 0.4848, 0.2493], ["C", "2a", 0.3427, 0.319, 0.3901], ["C", "2a", 0.366, 0.9655, 0.1431], ["C", "2a", 0.4075, 0.3612, 0.1977], ["C", "2a", 0.4659, 0.5734, 0.8047], ["C", "2a", 0.4549, 0.2138, 0.2484], ["H", "2a", 0.0238, 0.2156, 0.9811], ["H", "2a", 0.0483, 0.5683, 0.4606], ["H", "2a", 0.0735, 0.6289, 0.7516], ["H", "2a", 0.185, 0.9205, 0.7377], ["H", "2a", 0.1828, 0.6907, 0.6446], ["H", "2a", 0.3147, 0.1628, 0.6644], ["H", "2a", 0.2596, 0.0375, 0.0903], ["H", "2a", 0.2986, 0.602, 0.2117], ["H", "2a", 0.3478, 0.7572, 0.4437], ["H", "2a", 0.3158, 0.3006, 0.4693], ["H", "2a", 0.2967, 0.9113, 0.2032], ["H", "2a", 0.3974, 0.6232, 0.8665], ["H", "2a", 0.4163, 0.8703, 0.0963], ["H", "2a", 0.4675, 0.5082, 0.6211], ["O", "2a", 0.3866, 0.4195, 0.6393], ["N", "2a", -0.0088, 0.5029, 0.612], ["N", "2a", 0.1345, 0.902, 0.3542], ["N", "2a", 0.1811, 0.9011, 0.5324], ["N", "2a", 0.2975, 0.4634, 0.3464], ["N", "2a", 0.4198, 0.196, 0.3463], ["F", "2a", 0.0353, 0.9212, 0.9062], ["F", "2a", 0.1432, 0.4822, 0.9122], ["F", "2a", 0.4369, 0.3847, 0.0992]], "relaxed_in": "r²SCAN+rVV10", "before_relaxation": {"source": "a measured one from the Crystallography Open Database", "space_group": "P2_1", "cell": {"a": 7.533, "b": 8.349, "c": 12.989, "beta": 100.06}, "sites": [["C", "2a", 0.0212, 0, 0.4859], ["C", "2a", 0.0937, 0.2107, 0.9095], ["C", "2a", 0.1029, 0.0685, 0.8599], ["C", "2a", 0.1441, 0.5971, 0.6867], ["C", "2a", 0.1622, 0.3424, 0.8647], ["C", "2a", 0.1754, 0.052, 0.7714], ["C", "2a", 0.218, 0.8666, 0.431], ["C", "2a", 0.2388, 0.3368, 0.7767], ["C", "2a", 0.2436, 0.187, 0.7303], ["C", "2a", 0.3049, 0.4846, 0.7258], ["C", "2a", 0.3443, 0.4791, 0.2456], ["C", "2a", 0.3639, 0.3274, 0.387], ["C", "2a", 0.3926, 0.9688, 0.1474], ["C", "2a", 0.4231, 0.3613, 0.1953], ["C", "2a", 0.4505, 0.5777, 0.803], ["C", "2a", 0.4709, 0.2187, 0.2487], ["H", "2a", 0.0442, 0.2192, 0.97], ["H", "2a", 0.0511, 0.5488, 0.4721], ["H", "2a", 0.0959, 0.6376, 0.7462], ["H", "2a", 0.179, 0.9527, 0.7395], ["H", "2a", 0.1857, 0.6877, 0.6507], ["H", "2a", 0.2939, 0.1773, 0.6702], ["H", "2a", 0.3007, 0.0324, 0.1059], ["H", "2a", 0.3101, 0.5736, 0.2097], ["H", "2a", 0.3163, 0.7997, 0.4299], ["H", "2a", 0.3419, 0.3133, 0.4547], ["H", "2a", 0.3432, 0.9156, 0.2015], ["H", "2a", 0.3929, 0.62, 0.8594], ["H", "2a", 0.4361, 0.8904, 0.1037], ["H", "2a", 0.449, 0.4932, 0.629], ["O", "2a", 0.3763, 0.4291, 0.6382], ["N", "2a", 0.0019, 0.514, 0.6161], ["N", "2a", 0.1247, 0.9281, 0.3461], ["N", "2a", 0.1612, 0.9071, 0.5211], ["N", "2a", 0.3144, 0.4654, 0.3419], ["N", "2a", 0.4418, 0.2064, 0.3461], ["F", "2a", 0.039, 0.935, 0.9015], ["F", "2a", 0.1467, 0.4858, 0.9118], ["F", "2a", 0.4497, 0.3786, 0.0975]]}}, "measured": ["Measured at 294 K: a = 7.533 Å, b = 8.349 Å, c = 12.989 Å and β = 100.06° (Acta Crystallographica E, 2007; COD 2212055). The relaxed volume is 7.8% smaller. In the measured cell, the relaxed fractional coordinates put every atom but H within 0.23 Å of its measured place, and every H within 0.40 Å. A measured place of H is often rough, above all where it was found with X-rays, which hardly see H and put it too near the atom that it is bonded to."], "notes_on_the_results": {"notes": ["DFT reaches this structure both by itself and after a learned potential has taken the relaxation's first steps. No distortion of lower symmetry was looked for, except any that an order of spins or orbitals brings, so the crystal may be unstable against one.", "Its volume ends 8% smaller than in the measured structure from which it began. The calculation leaves out thermal and zero-point expansion.", "The strongest bonds, judged by their lengths, form separate C₁₆H₁₄ON₅F₃ groups, and the shortest contact between those is H–H at 2.24 Å. Between atoms other than H it is F–F at 2.92 Å.", "The NH₄F in the mixture lies 11 meV per atom below a measured form, which is in space group P6_3mc (COD 2107259).", "No moments survive from a start with parallel spins.", "The band gap is indirect, from the zone-boundary point k = (0.5, 0, −0.5) to a point near k = (0.12, 0.33, −0.13). The least direct gap lies at the zone-boundary point k = (0.5, 0, −0.5). Here k is in the reciprocal axes of the conventional cell."]}, "run_times": {"relaxation_and_ground_state": ["The learned potential PET-MAD, first guess at the structure, which DFT may not use (78 atoms): 59 s on 4 vCPUs (AMD EPYC).", "r²SCAN+rVV10 single point, 2 runs (78 atoms, 12 k-points, spin-polarised): 32 to 56 s each on 16 vCPUs (Intel Xeon).", "r²SCAN+rVV10 relaxation, 5 runs (78 atoms): from 26 s (60 k-points, 2 steps) to 45 s (12 k-points, 15 steps) on 16 vCPUs, summing to 2.7 min.", "r²SCAN+rVV10 single point with band energies, 2 runs (78 atoms, 18 k-points): 40 s (bands at 61 k-points) and 84 s (bands at 35 k-points) on 16 vCPUs.", "Together these used 1.7 vCPU-hours."]}}